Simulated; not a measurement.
{"material": "amorphous SiO₂/largely crystalline HfO₂ with an oxide layer of 50% Li and 50% Nb", "family": "dipole layers between amorphous silica and largely crystalline hafnia", "design": {"dopant": "Li", "codopant": "Nb", "share": 50}, "added_cations_1e14_per_cm2": {"Li": 3.63, "Nb": 3.63}, "method": "Learned potentials made this structure. NEP89 quenched the two films, and PET-MAD relaxed them, and then, with every mass set to 25 u, melted the middle of the stack at 5000 K, held it at 3200 K for 4.5 ps, cooled it to 1400 K in 9 ps and then to 100 K, and relaxed it. r²SCAN at 500 eV (PAW, Γ point, dipole correction) then relaxed it for up to 12 steps, towards 0.12 eV/Å. Atoms tagged 0 stayed where the potentials put them, and those tagged 2 moved as one body. The undoped stacks' and crystalline oxides' values were calculated beforehand in the DFT code, with the same PAW files. A threshold shift is the vacuum step of a blank, which is the same stack with a layer of HfO₂, less this stack's.", "check_against_measurements": "This method missed its check: for six elements, differences between mean shifts were 0.32 V off, where 0.25 was allowed and predicting no change gives 0.44. That supports a large change's direction, and not its size. The other quantities are unchecked. No measured shift was compared for Li. No measured shift was compared for Nb.", "limits": "There is no silicon channel, gate metal or fixed charge, and the layer was put at the interface by hand. The potentials have no explicit long-range electrostatics. PET-MAD's energies favour large dipoles more than r²SCAN's do, so it probably exaggerates differences between layers. The slab's free faces can set its gap. The melt's height is fixed by an assumed volume for each oxide, which the added thickness mostly repeats.", "note": "This is one small glass. Its step scatters from glass to glass by 0.6 to 1.2 V, depending on the layer, so only the mean of many is a prediction. A state's shares are as the DFT code divides it among the atoms, and another division would give other shares.", "zero_of_the_shifts": "The blank only adds HfO₂ to HfO₂, which should shift nothing, yet its vacuum step lies 0.26 ± 0.05 V from that of the stack with no layer, for an unknown cause. So the zero of these shifts is unsure by about that much, and those from the blank were mostly more negative than the measured ones.", "threshold_shift_of_all_cells_V": {"mean": -0.575, "standard_error": 0.079, "cells": 125, "mean_from_the_stack_with_no_layer": -0.315}, "r2SCAN": {"vacuum_step_hafnia_less_silica_eV": -1.16, "slab_gap_eV": 3.351, "highest_filled_state_shares": {"Si": 0.0, "O": 0.94, "Hf": 0.04, "Li": 0.01, "Nb": 0.0}, "lowest_empty_state_shares": {"Si": 0.0, "O": 0.34, "Hf": 0.06, "Li": 0.0, "Nb": 0.6}, "threshold_shift_V": -1.242, "largest_force_left_eV_per_angstrom": 0.059, "dopants": {"Li": {"effective_coordination_number": 3.97, "oxygen_bond_angstrom": 2.07, "share_of_its_oxygens_on_Si": 0.19, "share_of_its_oxygens_on_Hf": 0.88}, "Nb": {"effective_coordination_number": 4.65, "oxygen_bond_angstrom": 1.918, "share_of_its_oxygens_on_Si": 0.15, "share_of_its_oxygens_on_Hf": 0.85}}, "Si_O_Si_bridges": 45, "oxygens_on_one_Si": 6, "O_O_bonds": 0}, "structure_from_the_learned_potentials": {"cell_angstrom": [10.5, 10.5, 29.0], "elements": "Si O O O O O Si Si Si O O Si O O O O Si O Si O O Si Si O O O Si O O Si O O Si Si O Si O Si O O Si Si Si O O O O O Si O O O O O O O O O Si O O O Si O Si O Si O O O Si O Hf Hf Hf O O O O O O O O O O O O Hf Hf Hf O O Hf Hf Hf O Hf Hf O Hf Hf O O O O O Hf O O O Hf Hf O Hf O O O Hf O Hf O O O O O O O O Hf O O O O O O Hf Hf Hf O Hf O O O O O O O Li O Li Nb O O O O O Li O Nb O Nb Nb O Li", "tags": "11100010111010010101100000010100011110001100100101010010101101101001010122221122211221111112112221212121112211112111221221111222221221212221112211111111111111111111", "positions_angstrom": [[8.69, 5.116, 11.675], [9.039, 5.237, 10.09], [1.521, 8.774, 11.274], [1.648, 9.165, 5.828], [3.771, 7.743, 5.45], [7.476, 1.032, 6.091], [2.556, 1.986, 12.367], [8.667, 5.42, 8.504], [6.948, 7.247, 13.053], [1.551, 0.707, 12.435], [5.657, 0.155, 10.723], [5.131, 8.196, 6.237], [8.188, 7.659, 14.109], [7.151, 5.95, 8.384], [3.136, 3.356, 7.393], [6.624, 8.771, 12.507], [9.757, 3.975, 6.482], [0.249, 7.805, 14.529], [4.71, 3.02, 7.366], [3.521, 1.873, 11.039], [1.646, 4.299, 9.554], [0.182, 9.459, 6.444], [2.316, 7.725, 6.146], [6.136, 0.165, 8.113], [9.752, 8.157, 6.107], [8.655, 4.036, 7.67], [6.038, 0.501, 6.554], [9.908, 9.519, 12.627], [9.465, 2.635, 5.677], [2.266, 4.566, 11.01], [4.958, 1.707, 6.427], [1.26, 6.576, 5.727], [10.224, 6.617, 6.292], [2.553, 7.527, 11.39], [3.377, 2.023, 13.787], [4.607, 2.975, 10.493], [5.845, 2.977, 11.526], [5.891, 5.716, 7.395], [1.317, 1.88, 8.695], [0.708, 3.971, 7.199], [6.797, 0.41, 9.528], [7.326, 2.342, 11.472], [0.189, 0.71, 8.854], [9.818, 6.382, 7.863], [5.689, 6.637, 13.767], [0.458, 9.828, 8.02], [9.933, 0.17, 5.728], [3.339, 7.515, 12.77], [9.016, 1.282, 6.444], [1.811, 3.445, 12.119], [6.062, 6.858, 6.221], [0.014, 0.322, 10.402], [9.345, 1.273, 8.065], [4.539, 5.926, 8.287], [3.567, 7.612, 10.12], [2.402, 7.455, 7.757], [7.507, 6.217, 11.94], [9.585, 5.311, 5.554], [0.645, 10.064, 11.693], [3.881, 4.415, 10.776], [4.741, 8.423, 7.808], [7.515, 1.837, 9.931], [9.564, 8.739, 14.02], [5.104, 2.772, 8.91], [6.901, 10.054, 11.628], [5.697, 9.625, 5.731], [1.774, 3.389, 8.264], [9.819, 5.485, 12.782], [5.662, 4.224, 6.796], [5.892, 2.006, 15.857], [3.788, 7.325, 8.563], [7.808, 9.802, 10.26], [4.422, 4.594, 23.11], [7.922, 9.846, 23.128], [6.171, 1.93, 22.013], [7.922, 0.814, 21.736], [9.92, 3.852, 15.144], [8.901, 9.798, 15.056], [6.173, 8.552, 23.497], [4.422, 3.341, 21.525], [7.925, 8.596, 21.543], [8.098, 10.057, 17.671], [2.979, 10.265, 16.145], [6.169, 5.741, 23.543], [6.168, 0.495, 23.549], [4.214, 5.348, 17.847], [5.76, 2.251, 19.169], [0.924, 8.793, 19.42], [4.632, 9.243, 19.612], [6.089, 6.284, 18.087], [6.148, 7.61, 19.834], [4.422, 0.814, 21.728], [9.742, 0.95, 18.312], [0.877, 3.562, 19.33], [4.421, 9.848, 23.125], [0.921, 0.815, 21.729], [0.921, 4.595, 23.115], [4.435, 3.756, 19.395], [4.424, 8.594, 21.542], [7.64, 8.553, 16.214], [7.92, 4.594, 23.114], [9.575, 6.06, 16.222], [2.671, 0.498, 23.546], [6.435, 10.178, 19.54], [9.888, 2.125, 19.913], [2.614, 4.799, 19.83], [2.673, 7.184, 22.022], [9.668, 3.302, 23.489], [0.813, 2.203, 17.793], [1.243, 7.551, 17.814], [6.469, 1.032, 17.778], [2.498, 0.889, 18.002], [9.674, 8.554, 23.499], [8.044, 8.784, 19.481], [9.54, 4.511, 18.769], [4.206, 8.022, 18.062], [7.922, 6.069, 21.73], [9.671, 1.932, 22.017], [6.139, 9.966, 15.929], [9.673, 7.185, 22.023], [2.673, 5.743, 23.543], [9.673, 9.993, 19.738], [9.735, 7.475, 19.886], [2.68, 9.991, 19.557], [4.57, 0.089, 17.94], [2.673, 3.302, 23.481], [0.917, 3.342, 21.531], [9.672, 0.497, 23.55], [2.672, 1.931, 22.012], [7.921, 3.342, 21.528], [2.53, 7.383, 19.959], [9.671, 5.742, 23.543], [0.923, 6.067, 21.729], [1.339, 4.936, 17.758], [0.922, 8.593, 21.541], [8.87, 4.158, 16.933], [0.921, 9.849, 23.124], [6.172, 7.185, 22.022], [6.17, 3.3, 23.482], [3.764, 6.354, 14.306], [6.021, 4.919, 19.62], [7.106, 4.907, 17.086], [4.423, 6.067, 21.725], [2.672, 8.555, 23.496], [5.925, 7.518, 16.308], [3.462, 2.581, 17.058], [8.316, 3.524, 11.935], [7.329, 0.707, 14.66], [4.425, 4.472, 14.964], [7.878, 4.35, 19.943], [2.535, 6.172, 18.4], [7.404, 0.949, 12.451], [8.258, 2.147, 17.439], [0.807, 10.196, 17.814], [2.691, 2.221, 19.698], [3.33, 7.748, 15.592], [9.939, 6.477, 18.157], [1.851, 5.512, 14.571], [4.246, 2.728, 15.389], [7.93, 7.482, 17.908], [4.415, 9.096, 16.437], [0.006, 5.553, 14.619], [1.816, 6.063, 11.365], [1.43, 8.437, 16.018]]}, "structure_after_r2SCAN": {"cell_angstrom": [10.5, 10.5, 29.0], "elements": "Si O O O O O Si Si Si O O Si O O O O Si O Si O O Si Si O O O Si O O Si O O Si Si O Si O Si O O Si Si Si O O O O O Si O O O O O O O O O Si O O O Si O Si O Si O O O Si O Hf Hf Hf O O O O O O O O O O O O Hf Hf Hf O O Hf Hf Hf O Hf Hf O Hf Hf O O O O O Hf O O O Hf Hf O Hf O O O Hf O Hf O O O O O O O O Hf O O O O O O Hf Hf Hf O Hf O O O O O O O Li O Li Nb O O O O O Li O Nb O Nb Nb O Li", "tags": "11100010111010010101100000010100011110001100100101010010101101101001010122221122211221111112112221212121112211112111221221111222221221212221112211111111111111111111", "positions_angstrom": [[8.76, 5.151, 11.652], [9.074, 5.232, 10.064], [1.588, 8.794, 11.21], [1.648, 9.165, 5.828], [3.771, 7.743, 5.45], [7.476, 1.032, 6.091], [2.603, 1.973, 12.275], [8.667, 5.42, 8.504], [7.104, 7.317, 13.043], [1.595, 0.707, 12.395], [5.726, 0.177, 10.739], [5.131, 8.196, 6.237], [8.374, 7.72, 14.06], [7.151, 5.95, 8.384], [3.136, 3.356, 7.393], [6.781, 8.833, 12.495], [9.757, 3.975, 6.482], [0.496, 7.829, 14.327], [4.71, 3.02, 7.366], [3.521, 1.865, 10.918], [1.686, 4.325, 9.542], [0.182, 9.459, 6.444], [2.316, 7.725, 6.146], [6.136, 0.165, 8.113], [9.752, 8.157, 6.107], [8.655, 4.036, 7.67], [6.038, 0.501, 6.554], [9.947, 9.509, 12.505], [9.465, 2.635, 5.677], [2.31, 4.58, 11.002], [4.958, 1.707, 6.427], [1.26, 6.576, 5.727], [10.224, 6.617, 6.292], [2.619, 7.557, 11.394], [3.549, 1.994, 13.598], [4.626, 2.982, 10.478], [5.855, 2.965, 11.529], [5.891, 5.716, 7.395], [1.317, 1.88, 8.695], [0.708, 3.971, 7.199], [6.818, 0.453, 9.51], [7.36, 2.391, 11.44], [0.189, 0.71, 8.854], [9.818, 6.382, 7.863], [5.83, 6.756, 13.758], [0.458, 9.828, 8.02], [9.933, 0.17, 5.728], [3.416, 7.621, 12.766], [9.016, 1.282, 6.444], [1.845, 3.43, 12.074], [6.062, 6.858, 6.221], [0.031, 0.345, 10.39], [9.345, 1.273, 8.065], [4.539, 5.926, 8.287], [3.621, 7.613, 10.118], [2.402, 7.455, 7.757], [7.608, 6.277, 11.916], [9.585, 5.311, 5.554], [0.705, 10.07, 11.636], [3.924, 4.424, 10.783], [4.741, 8.423, 7.808], [7.517, 1.898, 9.89], [9.762, 8.744, 13.923], [5.104, 2.772, 8.91], [7.015, 10.1, 11.597], [5.697, 9.625, 5.731], [1.774, 3.389, 8.264], [9.937, 5.509, 12.694], [5.662, 4.224, 6.796], [6.191, 2.126, 15.606], [3.788, 7.325, 8.563], [7.871, 9.863, 10.197], [4.744, 4.868, 22.998], [8.244, 10.12, 23.016], [6.494, 2.204, 21.901], [8.244, 1.088, 21.624], [10.073, 3.955, 15.059], [9.238, 9.84, 14.987], [6.496, 8.826, 23.385], [4.745, 3.615, 21.413], [8.248, 8.87, 21.431], [8.375, 10.275, 17.543], [3.214, 10.246, 15.96], [6.492, 6.015, 23.431], [6.491, 0.769, 23.437], [4.537, 5.547, 17.754], [5.901, 2.548, 18.789], [1.224, 9.046, 19.306], [4.95, 9.522, 19.501], [6.39, 6.519, 18.005], [6.473, 7.901, 19.74], [4.744, 1.088, 21.616], [10.024, 1.209, 18.217], [1.19, 3.82, 19.2], [4.744, 10.122, 23.013], [1.244, 1.089, 21.617], [1.244, 4.869, 23.003], [4.749, 4.075, 19.322], [4.746, 8.868, 21.43], [7.909, 8.75, 16.14], [8.243, 4.868, 23.002], [9.869, 6.206, 16.116], [2.994, 0.772, 23.434], [6.725, 10.496, 19.411], [10.2, 2.393, 19.805], [2.906, 5.078, 19.712], [2.996, 7.458, 21.91], [9.991, 3.576, 23.376], [1.085, 2.458, 17.678], [1.526, 7.81, 17.698], [6.727, 1.256, 17.559], [2.776, 1.119, 17.884], [9.997, 8.828, 23.387], [8.346, 9.045, 19.365], [9.842, 4.769, 18.668], [4.533, 8.212, 18.017], [8.245, 6.343, 21.618], [9.993, 2.206, 21.905], [6.396, 10.11, 15.789], [9.996, 7.459, 21.911], [2.996, 6.017, 23.431], [9.966, 10.254, 19.631], [10.042, 7.739, 19.774], [2.998, 10.242, 19.448], [4.836, 0.252, 17.744], [2.995, 3.576, 23.369], [1.24, 3.616, 21.419], [9.995, 0.771, 23.438], [2.994, 2.205, 21.9], [8.244, 3.616, 21.416], [2.808, 7.625, 19.838], [9.994, 6.016, 23.431], [1.246, 6.341, 21.617], [1.661, 5.189, 17.621], [1.244, 8.867, 21.429], [9.109, 4.363, 16.864], [1.244, 10.123, 23.012], [6.495, 7.459, 21.91], [6.493, 3.574, 23.37], [3.91, 6.411, 14.253], [6.365, 5.186, 19.569], [7.361, 5.131, 16.981], [4.746, 6.341, 21.612], [2.994, 8.829, 23.383], [6.21, 7.684, 16.225], [3.612, 2.614, 16.667], [8.329, 3.578, 11.918], [7.505, 0.903, 14.501], [4.614, 4.512, 14.689], [8.248, 4.739, 19.907], [2.84, 6.441, 18.255], [7.509, 1.004, 12.408], [8.52, 2.363, 17.338], [1.102, 10.454, 17.723], [2.996, 2.49, 19.522], [3.58, 7.67, 15.692], [10.232, 6.705, 18.041], [2.041, 5.518, 14.44], [4.501, 2.763, 15.099], [8.239, 7.691, 17.822], [4.678, 9.198, 16.333], [0.206, 5.62, 14.504], [1.904, 6.084, 11.382], [1.742, 8.568, 15.848]]}, "run_times": ["melt and quench of 2 cells with the learned potential PET-MAD, 64 runs (164 atoms): 2,127 to 5,883 s each on 4 vCPUs (AMD EPYC, Intel Xeon).", "r²SCAN relaxation, 125 runs (164 atoms): 100 to 627 s each on 16 vCPUs (AMD EPYC, Intel Xeon).", "HSE06 single point, 4 runs (164 atoms): 667 to 823 s each on 16 vCPUs (AMD EPYC, Intel Xeon)."]}